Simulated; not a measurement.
{"title": "H* + H* → H₂(g), at neighbouring atoms of two dimers in one row (Si–H and Si–H) on H-covered Si(001)-2×1, with one Sb atom just under the site", "sort": "recombinative desorption", "process": "epitaxy on Si from the vapour, or its doping, pretreatment or contamination", "equation": "H* + H* → H₂(g)", "surface": "H-covered Si(001)-2×1, with one Sb atom just under the site: rows of dimers, eight to a cell. Each dangling bond bears H. The site is neighbouring atoms of two dimers in one row (Si and Si), which each bear H. In the equation, * marks a group on the surface.", "series": [{"series": "recombinative desorption, as a guest atom changes (reaction: H* + H* → H₂(g); crystal: Si; face: (001)-2×1; cover of the other sites: H; at neighbouring atoms of two dimers in one row (Si–H and Si–H))", "what_changes": "a guest atom", "here": "with one Sb atom just under the site"}, {"series": "recombinative desorption, as the site changes (reaction: H* + H* → H₂(g); crystal: Si; face: (001)-2×1; cover of the other sites: H; a guest atom: with one Sb atom just under the site)", "what_changes": "the site", "here": "at neighbouring atoms of two dimers in one row (Si–H and Si–H)"}, {"series": "recombinative desorption, as the cover of the other sites changes (reaction: H* + H* → H₂(g); crystal: Si; face: (001)-2×1; a guest atom: with one Sb atom just under the site; at neighbouring atoms of two dimers in one row (Si–H and Si–H))", "what_changes": "the cover of the other sites", "here": "H"}, {"series": "recombinative desorption, as the reaction changes (crystal: Si; face: (001)-2×1; cover of the other sites: H; site: neighbouring atoms of two dimers in one row; a guest atom: with one Sb atom just under the site)", "what_changes": "the reaction", "here": "H* + H* → H₂(g), at neighbouring atoms of two dimers in one row (Si–H and Si–H)"}], "method": {"slab": "The slab has 7 atomic layers, and was built at the bulk's r²SCAN+rVV10 lattice constants. Its lowest two layers are held, as is the underside's ending of H. The top's reconstruction and cover were chosen, and weren't tested against others. For this record DFT relaxed all but the 64 held atoms of the slab's 160 (Si₁₁₁SbH₄₈), in a periodic cell of 15.37 by 15.37 Å at 90° (2.36 nm²) that is 22.5 Å high.", "dft": "Plane-wave PAW DFT in our DFT code, with a cutoff of 510 eV (around which the plane waves fade out), the single k-point (0.25, 0.25), Gaussian smearing of 0.02 eV and a dipole correction. Each gas is one molecule in a box, at the same cutoff. Structures were converged on r²SCAN+rVV10's own forces, to 0.03 eV/Å unless a doubt says otherwise, by our optimiser, in which a learned potential only chooses the next point. Each energy is then a single point with a search for lower electronic states, magnetic ones included. The values in HSE06-D3(BJ), rev-vdW-DF2 and RPBE are such single points on r²SCAN+rVV10's structures, and not those methods' own minima or saddles. RPBE has no dispersion term, so can put a state that dispersion binds, as it does a large adsorbed molecule, far too high.", "search": "Paths were searched with the potential PET-MAD (PET-MAD-S 1.6, learned from r²SCAN without spin), with D3(BJ) added. From 1 choice of reacting atoms it relaxed 95 poses with the bonds half made, tried to climb from 1 of them to saddles, and drove the bonds from 10 other starts, and found 11 paths, repeats included. One of the lowest paths was then tried in DFT. Each saddle has a negative curvature in DFT, and was followed down on both sides. A lower path, or another reaction altogether, may exist.", "zero_point_terms": "They are harmonic, from the vibrations of 11 atoms at and around the reacting bonds, with all the others held. Each is for r²SCAN+rVV10's own states, and needn't suit a method whose value is between others.", "warnings": "The optimiser's points go through the program's interface for dynamics, which can warn of a trajectory's energy whenever the search jumps to an unrelated structure. A real change of electronic state at a given structure shows against its single point, and is then listed as a doubt."}, "known_errors": ["This sort of step missed our check against measurements. Against 6 measured barriers to the desorption of H₂ from Si, Ge and diamond, and of HCl and HBr from Ge, with zero-point terms added and the lowest of our mechanisms for each, r²SCAN+rVV10 was off by 0.33 eV on average (15% of their mean size), and too high in 4. On the same structures the error was 0.34 eV (15%) in HSE06-D3(BJ), 0.43 eV (19%) in rev-vdW-DF2, 0.49 eV (21%) in RPBE. Of 8 differences over 0.3 eV between those cases, r²SCAN+rVV10 had the right sign in 8, and was off by 0.63 eV (39%) on average. Most of the references rest on desorption peaks with an assumed prefactor, and are uncertain by about 15%. The largest misses, on diamond, are each for one mechanism. ", "In 94 random steps of this kind, a second search with two to four times the tries found a path more than 0.1 eV lower, or one with no barrier, in 6, where barriers averaged 1.0 eV. Six slower ones hadn't ended, and neither search can find a mechanism that wasn't among its routes.", "On our structures, mostly of non-metals, VASP's single points repeated 133 of r²SCAN+rVV10's barriers to 0.008 eV on average (1% of their mean size), and 159 reaction energies to 0.012 eV (1%). A finer k-mesh moved such values by under 0.01 eV on average (under 1%), and by 0.17 eV at most.", "Energies are electronic ones, extrapolated to no smearing, with no zero-point, thermal or entropy terms and no spin–orbit coupling. They hold for this slab and coverage, and the slab's size wasn't varied for this case."], "doubts": ["Some of these results are doubtful; see the notes after them."], "reacting_bonds": {"site_and_mechanism": "the two groups join and leave", "bonds_to_form": ["H159–H160"], "bonds_to_break": ["Si11–H159", "Si15–H160"]}, "outcome": "One saddle was found on the path.", "values": [{"quantity": "barrier", "definition": "The energy of the saddle less that of the surface before the step.", "eV": {"r²SCAN+rVV10": 1.55, "HSE06-D3(BJ)": 1.49, "rev-vdW-DF2": 1.42, "RPBE": 1.42}, "agreement": "The slab's 3 methods with dispersion span 0.13 eV, or 8% of r²SCAN+rVV10's value.", "zero_point_term_to_add_eV": {"r²SCAN+rVV10": -0.12}}, {"quantity": "reverse barrier", "definition": "The energy of the saddle less that of the path's end.", "eV": {"r²SCAN+rVV10": 0.33, "HSE06-D3(BJ)": 0.43, "rev-vdW-DF2": 0.34, "RPBE": 0.44}, "agreement": "The slab's 3 methods with dispersion span 0.10 eV, or 30% of r²SCAN+rVV10's value.", "zero_point_term_to_add_eV": {"r²SCAN+rVV10": -0.01}}, {"quantity": "reaction energy", "definition": "The energy of the products apart less that of the surface before the step. It's negative where the step releases energy. The surface after is the lowest of 3 relaxed forms.", "eV": {"r²SCAN+rVV10": 1.25, "HSE06-D3(BJ)": 1.13, "rev-vdW-DF2": 1.12, "RPBE": 0.96}, "agreement": "The slab's 3 methods with dispersion agree on the sign, and span 0.13 eV, or 10% of r²SCAN+rVV10's value. RPBE, without dispersion, has the same sign as r²SCAN+rVV10.", "zero_point_term_to_add_eV": {"r²SCAN+rVV10": -0.15}}, {"quantity": "reaction energy before anything leaves", "definition": "The energy of the path's end less that of the surface before the step.", "eV": {"r²SCAN+rVV10": 1.22, "HSE06-D3(BJ)": 1.07, "rev-vdW-DF2": 1.08, "RPBE": 0.98}, "agreement": "The slab's 3 methods with dispersion agree on the sign, and span 0.15 eV, or 12% of r²SCAN+rVV10's value. RPBE, without dispersion, has the same sign as r²SCAN+rVV10.", "zero_point_term_to_add_eV": {"r²SCAN+rVV10": -0.1}}, {"quantity": "desorption energy of what leaves", "definition": "The energy of the products apart less that of the path's end. It includes the surface's relaxation afterwards, and no barrier to it was searched for.", "eV": {"r²SCAN+rVV10": 0.03, "HSE06-D3(BJ)": 0.07, "rev-vdW-DF2": 0.04, "RPBE": -0.03}, "agreement": "The slab's 3 methods with dispersion agree on the sign, and span 0.04 eV.", "zero_point_term_to_add_eV": {"r²SCAN+rVV10": -0.05}}], "rate_constants": {"about": "log₁₀ of rates in s⁻¹ over one saddle at one site, by harmonic transition-state theory. Each takes its method's energies, and r²SCAN+rVV10's quantum vibrations of the atoms that the zero-point terms cover, with those under 50 cm⁻¹ raised to that. The spread is that of the methods with dispersion. It isn't the whole error, since tunnelling, other paths, anharmonic motion and the other atoms' entropy are left out. None is given where a barrier is too low for the theory, or from a molecule that the method binds by under 3kT. They haven't been checked against measurements, and aren't rates of growth or etching.", "tables": [{"of": "From the surface before the step over the saddle.", "rates": [{"celsius": 400, "log10_per_second": {"r²SCAN+rVV10": 2.3, "HSE06-D3(BJ)": 2.7, "rev-vdW-DF2": 3.2, "RPBE": 3.3}, "spread_in_decades": 0.9}, {"celsius": 600, "log10_per_second": {"r²SCAN+rVV10": 4.8, "HSE06-D3(BJ)": 5.2, "rev-vdW-DF2": 5.6, "RPBE": 5.6}, "spread_in_decades": 0.8}, {"celsius": 800, "log10_per_second": {"r²SCAN+rVV10": 6.4, "HSE06-D3(BJ)": 6.7, "rev-vdW-DF2": 7.0, "RPBE": 7.0}, "spread_in_decades": 0.6}, {"celsius": 1000, "log10_per_second": {"r²SCAN+rVV10": 7.5, "HSE06-D3(BJ)": 7.8, "rev-vdW-DF2": 8.0, "RPBE": 8.0}, "spread_in_decades": 0.5}]}]}, "notes": ["HSE06-D3(BJ)'s values are less sure, since the program warned of the saddle (dispersion reference change)."], "states": {"about": "All of these are r²SCAN+rVV10's, unless a key names another method. An atom's number is its place in the cell, and a bonded neighbour is any atom within about 1.3 times the sum of the covalent radii, which at a saddle can be a mere contact. Energies count from the surface before the step, with any arriving gas far away. An imaginary wavenumber is from DFT's curvature along a direction that the optimiser's model gave, so its size is a lower limit. Stiff vibrations are the harmonic ones above 1300 cm⁻¹, of the atoms around the reacting bonds alone. Bader's charges are left out where their basins were doubtful, and on a slab with covalent bonds between like atoms, where their signs can mislead. Löwdin's are on another scale, and are too positive by the electrons that their orbitals miss, as their mean shows. Atoms' moments are Hirshfeld's. A slab's gap and edges are those of the whole thin slab at its k-points, surface states and underside included, so they aren't the material's own. Those points omit Γ, so they can overstate even the slab's gap, and serve only to compare states. Where a molecule has no bound empty level, its LUMO is a state of its box. The dipole is the whole cell's, and is positive where its positive end is on top.", "in_order": [{"state": "the surface before the step", "is": "a minimum", "energy_eV": 0.0, "lengths_Å": {"H159–H160": 3.58, "Si11–H159": 1.49, "Si15–H160": 1.49}, "stiff_vibrations_per_cm": [2153, 2158, 2160, 2173], "bonded_neighbours_Å": {"Si11": "H159 1.49, Si27 2.33, Si12 2.36, Sb23 2.62", "Si15": "H160 1.49, Si27 2.33, Si31 2.34, Si16 2.40", "H159": "Si11 1.49", "H160": "Si15 1.49"}, "loewdin_charges_e": {"Si11": 0.13, "Si15": 0.15, "H159": -0.04, "H160": -0.05, "mean of all atoms": 0.04}, "moments_muB": {"cell": 1.0, "Si11": 0.11, "Si38": 0.11}, "gap_eV": {"r²SCAN+rVV10": 0.26, "HSE06-D3(BJ)": 0.42}, "band_edges_from_the_vacuum_eV": {"r²SCAN+rVV10": {"highest_filled": -3.71, "lowest_empty": -3.44}, "HSE06-D3(BJ)": {"highest_filled": -3.67, "lowest_empty": -3.25}}, "dipole_e_Å": 0.25}, {"state": "the path's start", "is": "a minimum", "energy_eV": 0.0, "lengths_Å": {"H159–H160": 3.6, "Si11–H159": 1.49, "Si15–H160": 1.49}}, {"state": "the saddle", "is": "a saddle", "energy_eV": 1.55, "lengths_Å": {"H159–H160": 0.92, "Si11–H159": 1.87, "Si15–H160": 1.86}, "angles_deg": {"Si11–H159–H160": 133, "Si15–H160–H159": 136}, "imaginary_wavenumber_per_cm": 449, "stiff_vibrations_per_cm": [1692, 2147, 2151], "bonded_neighbours_Å": {"Si11": "H159 1.87, Si27 2.38, Si12 2.43, Sb23 2.68", "Si15": "H160 1.86, Si27 2.35, Si31 2.36, Si16 2.40", "H159": "H160 0.92, Si11 1.87", "H160": "H159 0.92, Si15 1.86"}, "loewdin_charges_e": {"Si11": -0.07, "Si15": -0.01, "H159": 0.0, "H160": 0.02, "mean of all atoms": 0.04}, "moments_muB": {"cell": 1.0, "Si15": 0.27, "Si11": 0.24}, "gap_eV": {"r²SCAN+rVV10": 0.63, "HSE06-D3(BJ)": 0.9}, "dipole_e_Å": 0.11}, {"state": "the path's end", "is": "a minimum", "energy_eV": 1.22, "lengths_Å": {"H159–H160": 0.74, "Si11–H159": 3.16, "Si15–H160": 3.99}, "stiff_vibrations_per_cm": [2141, 2163, 4375], "bonded_neighbours_Å": {"Si11": "Si27 2.40, Si12 2.46, Sb23 2.61", "Si15": "Si31 2.33, Si27 2.34, Si16 2.40", "H159": "H160 0.74", "H160": "H159 0.74"}, "loewdin_charges_e": {"Si11": -0.19, "Si15": 0.03, "H159": 0.03, "H160": 0.04, "mean of all atoms": 0.04}, "moments_muB": {"cell": 1.0, "Si15": 0.59}, "gap_eV": {"r²SCAN+rVV10": 1.1, "HSE06-D3(BJ)": 1.43}, "dipole_e_Å": 0.04}, {"state": "the surface after the step", "is": "a minimum", "stiff_vibrations_per_cm": [2140, 2159], "bonded_neighbours_Å": {"Si11": "Si27 2.40, Si12 2.46, Sb23 2.62", "Si15": "Si31 2.33, Si27 2.34, Si16 2.40"}, "loewdin_charges_e": {"Si11": -0.18, "Si15": 0.03, "mean of all atoms": 0.04}, "moments_muB": {"cell": 1.0, "Si15": 0.59}, "gap_eV": {"r²SCAN+rVV10": 1.1, "HSE06-D3(BJ)": 1.43}, "band_edges_from_the_vacuum_eV": {"r²SCAN+rVV10": {"highest_filled": -4.97, "lowest_empty": -3.87}, "HSE06-D3(BJ)": {"highest_filled": -5.15, "lowest_empty": -3.72}}, "dipole_e_Å": 0.04}, {"state": "the leaving gas", "is": "a molecule of H₂", "lengths_Å": {"H159–H160": 0.74}, "stiff_vibrations_per_cm": [4430], "bonded_neighbours_Å": {"H159": "H160 0.74", "H160": "H159 0.74"}, "loewdin_charges_e": {"H159": 0.04, "H160": 0.04, "mean of all atoms": 0.04}, "homo_lumo_gap_eV": {"r²SCAN+rVV10": 10.91, "HSE06-D3(BJ)": 11.49}}]}, "structures": {"about": "Positions in Å of the reacting groups and the atoms that hold them, with the vacuum along +z. The slab is periodic in its plane, so two bonded atoms may be printed a cell apart. The minima and saddles are r²SCAN+rVV10's.", "the path's start": "Si11 8.60 7.94 15.18; Si12 10.95 7.74 15.03; Si15 8.44 11.56 14.99; Si16 10.84 11.54 14.98; Sb23 7.66 5.77 14.07; Si27 7.84 9.65 13.79; Si31 7.81 13.45 13.77; H159 8.07 7.96 16.57; H160 7.90 11.55 16.38", "the saddle": "Si11 8.45 8.00 15.43; Si12 10.84 7.76 15.04; Si15 8.42 11.51 15.05; Si16 10.82 11.53 14.98; Sb23 7.73 5.89 13.95; Si27 7.85 9.62 13.79; Si31 7.80 13.43 13.81; H159 8.40 9.45 16.62; H160 8.35 10.35 16.50", "the path's end": "Si11 8.34 7.88 15.51; Si12 10.76 7.72 15.04; Si15 8.43 11.52 14.92; Si16 10.82 11.53 14.98; Sb23 7.77 5.89 13.91; Si27 7.83 9.53 13.84; Si31 7.80 13.45 13.76; H159 9.42 9.44 18.03; H160 9.85 9.97 18.31"}, "notes_on_the_results": {"doubts": ["The program warned of the electronic state or energy of the saddle (unconfirmed state).", "The program warned of the electronic state or energy of the path's end (unconfirmed state).", "The program warned of the electronic state or energy of the surface after the step (unconfirmed state)."]}, "run_times": ["relaxations with the learned potential PET-MAD and D3(BJ) (160 atoms): 43 s on 8 vCPUs (AMD EPYC).", "search for the step's paths with the learned potential PET-MAD and D3(BJ) (160 atoms): 814 s on 16 vCPUs (Intel Xeon).", "r²SCAN+rVV10 relaxation in our DFT code, with the learned potential PET-MAD choosing the steps, 8 runs (158 to 162 atoms): 170 to 644 s each on 16 vCPUs (AMD EPYC, Intel Xeon).", "r²SCAN+rVV10 single point in our DFT code, with a search for lower electronic states, 9 runs (158 to 160 atoms): 155 to 556 s each on 16 vCPUs (AMD EPYC, Intel Xeon).", "r²SCAN+rVV10 search for saddles and their ends in our DFT code, with the learned potential PET-MAD choosing the steps (160 atoms): 1,650 s on 16 vCPUs (AMD EPYC).", "r²SCAN+rVV10 relaxation of a molecule in our DFT code, with the learned potential PET-MAD choosing the steps (2 atoms): 21 s on 8 vCPUs (Intel Xeon).", "r²SCAN+rVV10 single point of a molecule in our DFT code, with a search for lower electronic states (2 atoms): 23 s on 8 vCPUs (Intel Xeon).", "rev-vdW-DF2 single point of a molecule in our DFT code, with a search for lower electronic states (2 atoms): 14 s on 8 vCPUs (Intel Xeon).", "RPBE single point of a molecule in our DFT code, with a search for lower electronic states (2 atoms): 8 s on 8 vCPUs (Intel Xeon).", "HSE06-D3(BJ) single point of a molecule in our DFT code, with a search for lower electronic states (2 atoms): 11 s on 8 vCPUs (Intel Xeon).", "rev-vdW-DF2 single point in our DFT code, with a search for lower electronic states (160 atoms): 218 s on 16 vCPUs (AMD EPYC).", "RPBE single point in our DFT code, with a search for lower electronic states (160 atoms): 230 s on 16 vCPUs (AMD EPYC).", "HSE06-D3(BJ) single point in our DFT code, with a search for lower electronic states (160 atoms): 19 s on one H200.", "rev-vdW-DF2 single points on 3 structures in our DFT code, with a search for lower electronic states (160 atoms): 379 s on 16 vCPUs (AMD EPYC).", "RPBE single points on 3 structures in our DFT code, with a search for lower electronic states (160 atoms): 276 s on 16 vCPUs (AMD EPYC).", "HSE06-D3(BJ) single points on 3 structures in our DFT code, with a search for lower electronic states (160 atoms): 80 s on one H200.", "r²SCAN+rVV10 force constants by finite differences in our DFT code, 4 runs (158 to 160 atoms): 1,457 to 1,808 s each on 16 vCPUs (AMD EPYC).", "r²SCAN+rVV10 force constants by finite differences in our DFT code (2 atoms): 33 s on 8 vCPUs (Intel Xeon)."]}